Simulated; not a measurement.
{"formula": "ScPdZn", "space_group": "Cmcm", "property": "surface energy and work function", "of": {"face": "(0 1 0)", "terminations": ["2 Zn, with Pd at 0.87 Å beneath it as cut", "Pd, with Sc at 1.01 Å beneath it as cut"]}, "method": {"name": "r²SCAN on a slab", "program": "dft", "known_error": "In our r²SCAN tests, work functions were 0.2 eV too low on average and up to 0.7 (37 faces of 16 crystals), and five elements' mean surface energies within 21% of measurement; compounds' are untested."}, "notes": ["The surface stress is rough: in our test on one face of a metal, it went from 0.8 to 1.9 N/m with the mesh and the thickness.", "The cut breaks 26.7 Sc–Zn (2.97 to 3.14 Å), 17.8 Pd–Zn (2.66 Å), 8.9 Pd–Pd (3.15 Å) and 8.9 Sc–Pd (2.76 Å) bonds per nm², for the two new faces together.", "The slab's two sides differ, so its energy and stress are their means, and any pair of numbers is in the order of the terminations.", "The slab is bare and stoichiometric. A learned potential (PET-OMat) chose its cut and starting positions, from which r²SCAN relaxed it, with its middle held. A reconstruction may have been missed, and no other thickness was tried."], "caution": "The crystal's structure or ground state is in some doubt; see the notes after the results.", "structure": {"cell": {"a": 4.286, "b": 9.104, "c": 5.243}, "sites": [["Sc", "4c", 0, 0.2929, 0.25], ["Pd", "4c", 0, 0.5961, 0.25], ["Zn", "4a", 0, 0, 0]], "relaxed_in": "r²SCAN", "starting_structure": "a calculated one from the Materials Project", "slab": {"atoms": 18, "thickness_A": 13.7, "surface_cell": {"a": 4.29, "b": 5.24, "gamma": 90.0}}}, "values": {"mean_surface_energy_J_per_m2": 1.46, "work_function_eV": [4.11, 3.82], "mean_tensile_surface_stress_averaged_over_directions_N_per_m": 1.1, "outer_atoms_move_out_from_slab_middle_A": [{"Zn": -0.19}, {"Pd": -0.19}]}, "ground_state": {"method": "r²SCAN", "program": "dft", "energy_above_hull_meV_per_atom": 0, "magnetic_order": "none"}, "notes_on_the_results": {"notes": ["Another cut of this face gives 1.53 J/m².", "The remaining notes are on the crystal's structure and ground state.", "Learned potentials relaxed some other structures of this formula and put them higher, and DFT didn't calculate them, so one may still be lower."]}, "run_times": {"this_property": ["The learned potential PET-OMat, first guess at the structure, which DFT may not use (6 atoms): 8 s on 4 vCPUs (AMD EPYC).", "The learned potential PET-OMat, screening and relaxations of candidate slabs, 3 runs (at most 112 atoms): from 27 s (1 face) to 3.2 min (13 faces) on 16 vCPUs (AMD EPYC), summing to 4.1 min.", "r²SCAN relaxation in a fixed cell, 5 runs (cell with vacuum): from 19 s (18 atoms, 63 k-points, 4 steps) to 58 s (36 atoms, 36 k-points, 5 steps) on 16 vCPUs (AMD EPYC), summing to 3.0 min.", "r²SCAN single point, 10 runs: from 11 s (6 atoms, 13×13×13 k-mesh) to 56 s (36 atoms, 78 k-points, cell with vacuum) on 16 vCPUs (AMD EPYC), summing to 5.0 min.", "Together these used 3.3 vCPU-hours.", "These runs were for 5 cuts of its faces together."]}}